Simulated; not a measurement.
{"formula": "La2AuZn4Ge3", "space_group": "P-4m2", "property": "Mössbauer parameters", "of": {"nucleus": "197Au"}, "method": {"name": "r²SCAN", "program": "dft", "known_error": "Those of linear gold(I) were 11 to 38% too small, and those of square-planar gold(III) up to 1.9 mm/s off, most of all where the measured one is near zero."}, "notes": ["Spin–orbit coupling is left out, which can move the gradients at and beside Au. In our tests it moved some heavy elements' by next to nothing, and Bi's in Bi₂Se₃ by over half.", "The line was fitted to shifts from −1.47 to +2.45 mm/s, so one outside that range may be further off."], "values": {"sites": {"Au": {"isomer_shift_mm_per_s": null, "quadrupole_splitting_mm_per_s": -2.73, "Vzz_1e21_V_per_m2": -25.7, "asymmetry": 0, "Vzz_axis": "along c"}}}, "structure": {"cell": {"a": 4.336, "c": 10.518}, "sites": [["La", "2g", 0, 0.5, 0.2492], ["Au", "1a", 0, 0, 0], ["Zn", "1c", 0.5, 0.5, 0.5], ["Zn", "1d", 0, 0, 0.5], ["Zn", "2g", 0, 0.5, 0.8689], ["Ge", "1b", 0.5, 0.5, 0], ["Ge", "2g", 0, 0.5, 0.6351]], "relaxed_in": "r²SCAN", "starting_structure": "a calculated one from the Alexandria database"}, "ground_state": {"method": "r²SCAN", "program": "dft", "energy_above_hull_meV_per_atom": 16, "magnetic_order": "none"}, "notes_on_the_results": {"notes": ["The parameters are for atoms at rest. Velocities are for the γ ray of 77.3 keV. The splitting has the sign of eQVzz, for the ground level's tabulated quadrupole moment Q of +547 mb (Stone, IAEA, INDC(NDS)-0833, 2021).", "At Au the isomer shift comes out as +3.52 mm/s.", "By Löwdin's projections in the DFT code, Au's d orbitals hold 9.66 electrons, and dxy + dx²−y² − (dxz + dyz)/2 − dz² is +0.02, with z along the axis of Vzz. These counts move charge from anions to cations, so they compare only between sites with like neighbours, and to about 0.03 electron. A positive imbalance makes Vzz more positive, but uneven p orbitals, which aren't counted, often outweigh it.", "The isomer shift is against a source in Pt, from the density at the nucleus by a straight line that is fitted to the measured shifts of 12 sites. It misses those by nearly a fifth of their range, so the shift isn't given as a value."]}, "run_times": {"this_property": ["r²SCAN single point with electric field gradients (10 atoms, 1,960 k-points): 4.1 min on 4 vCPUs (Intel Xeon).", "r²SCAN single point with electric field gradients on a coarser k-mesh as a check (10 atoms, 968 k-points): 39 s on 4 vCPUs (Intel Xeon).", "r²SCAN single point (10 atoms, 432 k-points): 36 s on 4 vCPUs (AMD EPYC).", "Together these used 21 vCPU-minutes."]}}